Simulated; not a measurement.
{"formula": "Ti2PdC", "space_group": "Cmcm", "property": "optical response and colour of a metal", "method": {"name": "r²SCAN", "program": "dft", "known_error": "In our tests on 21 metals, its reflectance near 633 nm missed the measured one by 4 percentage points in the median, but by 19 to 28 in copper, TiN and AuAl₂, and in an earlier test by 38 in VN."}, "notes": ["The spectrum is that of independent particles, without local fields or spin–orbit coupling. The free electrons' damping isn't calculated, but taken as 0.1 eV. The transitions between bands are smeared by 0.1 eV, and their lifetimes, which would smooth peaks and dips, are left out.", "A reflectance is a flat surface's at normal incidence, and the colour is that of its mirror reflection in daylight. They and ε are means over polarisations. The film is free-standing and has that mean ε, and the sunlight is AM1.5G. The sphere is far smaller than the wavelength, and a value for a range is a mean over photon energy.", "The lowest plasmon is taken as the first energy at which ε₁ rises through zero with an ε₂ under 2, or under 5 if that zero is sharp. The strongest peak of energy loss can lie far higher. Over 8 eV ε₁ often grazes zero, so the plasmon can be many eV wide, and another zero could have counted. Its energy hasn't been tested against measurement."], "structure": {"cell": {"a": 2.967, "b": 16.111, "c": 4.382}, "sites": [["Ti", "4c", 0, 0.105, 0.25], ["Ti", "4c", 0, 0.2876, 0.25], ["Pd", "4c", 0, 0.4524, 0.25], ["C", "4c", 0, 0.697, 0.25]], "relaxed_in": "r²SCAN", "starting_structure": "a calculated one from the Alexandria database"}, "values": {"unscreened_plasma_energy_of_free_electrons_eV": 2.96, "least_unscreened_plasma_energy_over_polarisations_eV": 2.41, "polarisation_of_plasmon_and_onset": "along a", "lowest_plasmon_eV": 11.99, "interband_onset_eV": null, "reflectance_percent": {"450 nm": 49, "550 nm": 50, "633 nm": 53, "650 nm": 53}, "permittivity_at_633_nm": {"ε1": 1.3, "ε2": 22}, "interband_ε2": {"0.5 eV": 78, "0.75 eV": 42, "1 eV": 26, "1.25 eV": 23, "1.5 eV": 24, "2 eV": 21, "3 eV": 16, "5 eV": 9.1}, "colour_CIELAB": {"L*": 76, "a*": 3, "b*": 2, "C*": 3}, "sunlight_absorbed_by_an_opaque_piece_percent": 45, "daylight_through_a_10_nm_film_percent": 25, "width_of_hyperbolic_range_eV": 0.0, "absorption_of_a_small_sphere_in_water_um2_per_um3": {"400 to 700 nm": 14, "700 to 1350 nm": 5.4}, "mean_interband_ε2_from_800_to_2500_nm": 34}, "ground_state": {"method": "r²SCAN", "program": "dft", "energy_above_hull_meV_per_atom": 45, "magnetic_order": "none"}, "notes_on_the_results": {"notes": ["The free electrons' plasma energy is 2.96 eV (3.8 along a, 2.4 along b and 2.5 along c). The plasmon is given for light polarised along a, where the crystal conducts best. That polarisation's ε₁ first rises through zero at 1.50 eV, but with an ε₂ of 21 that is too damped to count as a plasmon. The lowest zero that is sharp, or has little loss, is the plasmon at 11.99 eV.", "For light polarised along a, the ε₂ of the transitions between bands is already over 1 at 0.3 eV, the lowest energy that is looked at, so no onset is given. A clear window, in which it stays under 1 just above the plasmon, is looked for only where the plasmon lies under 5 eV.", "At 633 nm, by axis, ε is −1.8 + 24i along a, 3.1 + 13i along b and 2.6 + 30i along c. Depending on the polarisation, it reflects 58% along a, 43% along b and 59% along c, a contrast of 15 points by the unrounded values.", "The absorption of a small sphere of it in water has no strong, clear peak between 0.5 and 5 eV, but rises to 56 μm² per μm³ by 5 eV. The sphere's plasmon needs ε₁ near −3.5 and a small ε₂.", "From 1.92 eV to 3.94 eV, ε₁ is negative for one polarisation and positive for another, and that is the widest of several such stretches. But to count as hyperbolic it has to be larger in size than ε₂ in both, and no such range is 0.05 eV wide. Within that stretch it comes nearest at 2.08 eV, where ε is −4.5 + 19i along a, 6.0 + 13i along b and −1.2 + 25i along c."]}, "run_times": {"this_property": ["r²SCAN single point with independent-particle optics (8 atoms, 560 k-points, 280-point k-mesh for the optics, 111 bands, k·p interpolation between the k-points): 1.8 min on 4 vCPUs (Intel Xeon)."]}}